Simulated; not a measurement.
{"formula": "K2DySbTe4", "space_group": "P2/m", "property": "Bader charges", "method": {"name": "r²SCAN+rVV10, with Bader's analysis of the density", "program": "our DFT code", "known_error": "In our tests on ten compounds of lanthanides with 4f in the core, our DFT code's charge on the lanthanide was 0.03 to 0.08 e higher than VASP's, and no other element's differed by more."}, "notes": ["Sites are numbered by element in the order of the structure's list, and are given only where an element's atoms differ by 0.05 e or more.", "A Bader charge is not an oxidation state: in a salt it's usually smaller, and in an alloy it also counts how the atoms share the space.", "Our own script averages the atoms' charges, and gives any maximum of the density on a bond between two like atoms of a non-metal or metalloid to those atoms.", "The values leave out spin–orbit coupling.", "The remaining notes are on the crystal's structure and ground state.", "Dy is calculated as trivalent, with its 4f electrons held in the core, so their moment and levels are left out. Its PAW file is pslibrary's, regenerated with an added f projector that was set by agreement with VASP.", "The gap in r²SCAN+rVV10 is typically 20 to 30% too narrow, by our tests.", "With spin–orbit coupling a gap in r²SCAN+rVV10 is usually too narrow, so it needn't be nearer the real one than the gap without.", "The ground state's values with spin–orbit coupling are our DFT code's without it, plus the changes that VASP finds in r²SCAN, since our DFT code can't add it with our PAW files that hold 4f electrons in the core."], "caution": "The crystal's structure or ground state is in some doubt; see the notes after the results.", "values": {"mean_charges_e": {"K": 0.79, "Dy": 1.79, "Sb": 0.76, "Te": -1.03}, "charges_of_unlike_sites_e": {"Te1": -1.12, "Te2": -0.94}, "mean_basin_volumes_Å3": {"K": 22.5, "Dy": 18.1, "Sb": 25.1, "Te": 47.9}}, "structure": {"cell": {"a": 7.772, "b": 4.449, "c": 8.487, "beta": 107.46}, "sites": [["K", "1a", 0, 0, 0], ["K", "1e", 0.5, 0.5, 0], ["Dy", "1f", 0, 0.5, 0.5], ["Sb", "1g", 0.5, 0, 0.5], ["Te", "2m", 0.237, 0, 0.7095], ["Te", "2n", 0.2632, 0.5, 0.2908]], "relaxed_in": "r²SCAN+rVV10", "starting_structure": "a calculated one from the Alexandria database"}, "ground_state": {"method": "r²SCAN+rVV10", "program": "our DFT code", "energy_above_hull_meV_per_atom": 3, "magnetic_order_without_4f_moments": "none"}, "notes_on_the_results": {"notes": ["The remaining notes are on the crystal's structure and ground state.", "The ground state's band edges weren't searched for again with spin–orbit coupling, so its gap with that may be too wide."]}, "run_times": {"this_property": ["Our DFT code, r²SCAN+rVV10 single point with Bader charges (8 atoms, 140 k-points): 45 s on 4 vCPUs (Intel Xeon)."]}}